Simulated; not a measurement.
{"title": "The residual resistivity of IrAl (CsCl type) with N between the sites (begun at the place that a learned potential chose), 6.1 for each 100 of all its sites", "composition, at.%": {"Ir": 47.1, "Al": 47.1, "N": 5.8}, "the perfect crystal": "IrAl (CsCl type), Pm-3m (221)", "series": ["The residual resistivity of IrAl (CsCl type) with N between the sites (begun at the place that a learned potential chose)", "The residual resistivity of IrAl (CsCl type) with defects, about 6 for each 100 of all the crystal's sites", "The residual resistivity of conductors with N between the sites, about 6 for each 100 of all the crystal's sites"], "method": "The Kubo–Greenwood formula, summed by our own script on the levels and velocities of plane-wave PAW DFT in VASP 6.6.1, in r²SCAN, PBEsol and LDA, all on structures that PBEsol relaxed at 520 eV on 2×2×2 k-points. Each method has one self-consistent run on each cell, on 8 other inequivalent k-points, at 400 eV, with a Gaussian smearing of 0.1 eV and the PBE PAW datasets N, Al and Ir. The runs have no spin, and no moments were tried. A periodic cell conducts perfectly by itself, so each one's conductivity, as a mean over directions, was summed with an added scattering rate η of 0.1 to 0.5 eV (a Lorentzian's half width), and fitted to 1/(ρ + aη) + cη. The result is the cells' mean ρ, and the extrapolation is our own. The atoms are at rest, so it leaves out phonons, as well as grain boundaries, surfaces, spin–orbit coupling and localisation beyond the cell.", "structures found by": "Three supercells of different shapes each had 106 Ir and 106 Al sites. In each, 13 N atoms were put at random, but at least 2.45 Å apart, on images of one place. That place is the lowest that the learned potential PET-MAD found for a lone one, by relaxing it from 4 holes and points between neighbours. Each cell was shaken and relaxed on PET-MAD, and PBEsol then relaxed its atoms and its cell. The disorder is frozen in, and wasn't annealed. We didn't calculate whether the crystal would hold so much, or would hold it in this form, so a real film may instead have other defects, clusters or a second phase.", "our tests": "We compared about 680 of our results with about 3 defects for each 100 sites, in PBEsol, with the dilute limit by another method and program, which they needn't match exactly. In hosts with ample carriers, about 530 defects with no spin gave a median of 0.99 times that limit, with four fifths between 0.78 and 1.22 times, and all between 0.3 and 2.5. Another 70 weak scatterers, whose limit is under 5 µΩ·cm, gave 0.8 to 2.3 times, and 34 that were run with spin 0.2 to 1.9. In semimetals and other hosts with few carriers, 46 gave 0.1 to 3.3 times. That leaves out the cases that we call unresolved and ten whose guests lay in another place, and no larger amount was compared. The functionals share these errors, so their spread is no bound on them.", "lab check": "This method narrowly passed its lab check on crystals. r²SCAN (or PBEsol, for three with moments) was off by a factor of 1.32 on average, where our limit for passing is 1.35, against the measured residual resistivities of 21 crystals with 2 to 26% of vacancies or solutes. It gave 0.6 to 1.3 times the measured value, but 3.5 times for one nitride whose perfect crystal is unstable. It put in the right order all ten pairs that differ only in amount, and whose measured values differ by over 20%. None had interstitials or exchanged atoms, and none was of NiAl, TiN, Ru, Mo, Rh or Ir.", "doubts": ["Spin–orbit coupling, which these values lack, raised the resistivity of a lone defect of their sort by 18% in our other runs."], "results": {"r²SCAN": {"the residual resistivity, in µΩ·cm": 118, "the same from each cell alone, µΩ·cm": [128, 103, 124], "the same from η of 0.2 to 0.6 eV, µΩ·cm": 132, "the same for the perfect crystal, which should give zero, µΩ·cm": 1.2, "states at the Fermi level, per eV and atom": 0.15, "the perfect crystal's states there": 0.18}, "PBEsol": {"the residual resistivity, in µΩ·cm": 118, "the same from each cell alone, µΩ·cm": [131, 103, 120], "the same from η of 0.2 to 0.6 eV, µΩ·cm": 130, "the same for the perfect crystal, which should give zero, µΩ·cm": 1.9, "states at the Fermi level, per eV and atom": 0.18, "the perfect crystal's states there": 0.19}, "LDA": {"the residual resistivity, in µΩ·cm": 117, "the same from each cell alone, µΩ·cm": [131, 102, 117], "the same from η of 0.2 to 0.6 eV, µΩ·cm": 129, "the same for the perfect crystal, which should give zero, µΩ·cm": 2.2, "states at the Fermi level, per eV and atom": 0.18, "the perfect crystal's states there": 0.19}}, "the methods' range, as % of their mean": 1, "the resistivity over the number of defects for each 100 of all the sites, µΩ·cm": {"r²SCAN": 19, "PBEsol": 19, "LDA": 19}, "cells with as many guests that began elsewhere (each has its own random arrangements)": {"begun at the place that a DFT search chose": {"r²SCAN": {"their mean energy over these cells', eV for each guest": -0.09, "the residual resistivity, in µΩ·cm": 104}, "PBEsol": {"their mean energy over these cells', eV for each guest": -0.08, "the residual resistivity, in µΩ·cm": 102}, "LDA": {"their mean energy over these cells', eV for each guest": -0.09, "the residual resistivity, in µΩ·cm": 101}}}, "the relaxed cells, in PBEsol": {"density, g/cm³": 13.1, "the perfect crystal's density, g/cm³": 13.6, "swelling over the perfect crystal with as many sites, % by volume (unsure by 0.5 points or more)": 4.6, "a guest's mean number of host atoms within 1.25 times its distance from the second nearest": {"Al": 2.6, "Ir": 2.1}, "the largest principal strain of any cell against the perfect crystal, at equal volumes, % (unsure by up to 2 points)": 1.4, "rms move of the atoms from their sites, Å": 0.19, "shortest and typical distance from an atom of the first element to the nearest of the second, Å": {"N–N": [2.5, 3.15], "N–Al": [1.82, 1.86], "N–Ir": [1.97, 2.0], "Al–Al": [2.74, 2.93], "Al–Ir": [2.38, 2.51], "Ir–Ir": [2.72, 2.91]}}, "the first cell": {"vectors, Å": [[-0.022, -12.296, 6.091], [3.02, -6.111, -12.119], [15.023, 3.078, 2.998]], "atoms, Å": [["N", 6.06, -8.57, -4.43], ["N", 5.98, -12.78, -7.64], ["N", 2.92, -4.61, -0.78], ["N", 6.05, -4.78, -2.65], ["N", 3.44, -9.46, -4.57], ["N", 12.2, -15.04, -1.49], ["N", 11.88, -10.78, 2.66], ["N", 8.9, -10.77, 0.24], ["N", 4.49, -12.23, -2.36], ["N", 15.31, -1.54, -0.34], ["N", 3.0, -7.63, 1.97], ["N", 15.4, -7.6, -6.28], ["N", 7.45, -11.32, -6.01], ["Al", 4.5, -10.76, -7.7], ["Al", 4.5, -16.79, -4.48], ["Al", 4.38, -13.82, -4.4], ["Al", 4.53, -13.86, -1.41], ["Al", 4.48, -10.92, -4.06], ["Al", 4.56, -10.75, -1.22], ["Al", 4.56, -10.82, 1.56], ["Al", 4.5, -10.7, 4.62], ["Al", 4.49, -7.57, -7.73], ["Al", 4.32, -7.82, -4.79], ["Al", 4.57, -7.76, -1.43], ["Al", 4.78, -7.69, 1.6], ["Al", 4.54, -7.69, 4.58], ["Al", 4.52, -4.53, -7.59], ["Al", 4.5, -4.64, -4.47], ["Al", 4.58, -4.72, -1.54], ["Al", 4.57, -4.4, 1.41], ["Al", 7.48, -10.6, -7.75], ["Al", 4.48, -13.74, 1.51], ["Al", 4.53, -1.4, -1.53], ["Al", 4.53, -1.42, 1.49], ["Al", 7.53, -16.81, -4.51], ["Al", 7.59, -13.77, -4.52], ["Al", 7.62, -13.98, -1.45], ["Al", 7.67, -10.73, -4.28], ["Al", 7.73, -10.83, -1.29], ["Al", 7.57, -10.77, 1.63], ["Al", 7.58, -10.74, 4.51], ["Al", 7.54, -7.61, -7.64], ["Al", 7.76, -7.81, -4.7], ["Al", 7.46, -7.54, -1.46], ["Al", 7.52, -7.59, 1.6], ["Al", 7.54, -7.65, 4.52], ["Al", 10.56, -13.77, -4.61], ["Al", 7.54, -4.58, -7.58], ["Al", 7.45, -4.67, -4.5], ["Al", 7.48, -4.6, -1.46], ["Al", 7.49, -4.52, 1.52], ["Al", 7.59, -4.55, 4.49], ["Al", 7.55, -13.88, 1.57], ["Al", 7.54, -1.49, -1.52], ["Al", 7.54, -1.47, 1.5], ["Al", 10.6, -7.6, -7.57], ["Al", 7.5, -10.79, 7.5], ["Al", 10.64, -13.94, -1.54], ["Al", 10.58, -10.7, -4.49], ["Al", 10.62, -10.8, -1.44], ["Al", 10.43, -10.73, 1.45], ["Al", 10.55, -10.75, 4.4], ["Al", 10.58, -7.69, -4.57], ["Al", 10.54, -7.58, -1.54], ["Al", 10.51, -7.5, 1.51], ["Al", 10.48, -7.59, 4.55], ["Al", 13.54, -13.77, -4.62], ["Al", 10.56, -4.6, -7.57], ["Al", 10.51, -4.69, -4.44], ["Al", 10.5, -4.62, -1.5], ["Al", 10.52, -4.52, 1.51], ["Al", 10.48, -4.62, 4.5], ["Al", 10.55, -1.72, -4.4], ["Al", 10.54, -1.65, -1.43], ["Al", 10.56, -1.5, 1.51], ["Al", 13.64, -7.59, -7.53], ["Al", 10.57, 1.51, 1.36], ["Al", 13.56, -13.73, -1.5], ["Al", 13.5, -10.77, -4.52], ["Al", 13.43, -10.76, -1.45], ["Al", 13.42, -10.76, 1.51], ["Al", 13.41, -10.7, 4.48], ["Al", 13.54, -7.67, -4.57], ["Al", 13.53, -7.7, -1.52], ["Al", 13.48, -7.65, 1.48], ["Al", 13.5, -7.61, 4.59], ["Al", 13.48, -7.65, 7.58], ["Al", 13.45, -4.37, -7.64], ["Al", 13.56, -4.6, -4.41], ["Al", 13.55, -4.73, -1.5], ["Al", 13.5, -4.64, 1.54], ["Al", 13.5, -4.61, 4.52], ["Al", 16.53, -10.75, -4.54], ["Al", 13.63, -1.58, -4.44], ["Al", 13.67, -1.63, -1.41], ["Al", 13.47, -1.48, 1.54], ["Al", 13.59, -1.46, 4.41], ["Al", 13.46, 1.65, 1.48], ["Al", 16.52, -4.43, -7.67], ["Al", 16.47, -13.75, -1.5], ["Al", 16.41, -10.73, -1.54], ["Al", 16.4, -10.78, 1.59], ["Al", 1.48, -13.76, 1.55], ["Al", 16.45, -7.73, -4.69], ["Al", 16.51, -7.68, -1.58], ["Al", 1.37, -10.83, -1.37], ["Al", 1.45, -10.8, 1.59], ["Al", 1.5, -10.7, 4.61], ["Al", 16.52, -4.48, -4.65], ["Al", 16.58, -4.78, -1.57], ["Al", 1.49, -7.81, -1.38], ["Al", 1.23, -7.71, 1.53], ["Al", 4.46, -13.84, -7.52], ["Al", 16.5, -1.47, -4.52], ["Al", 1.68, -4.61, -4.56], ["Al", 1.33, -4.57, -1.71], ["Al", 1.43, -4.43, 1.35], ["Al", 1.5, -1.36, -1.52], ["Al", 4.51, -7.51, -10.65], ["Ir", 15.0, -3.07, 5.97], ["Ir", 2.99, -18.3, -6.02], ["Ir", 2.97, -15.33, -6.0], ["Ir", 2.93, -15.31, -2.98], ["Ir", 2.89, -12.29, -6.12], ["Ir", 2.59, -12.32, -2.98], ["Ir", 2.88, -12.34, 0.08], ["Ir", 3.0, -12.26, 3.1], ["Ir", 2.98, -9.03, -9.26], ["Ir", 2.88, -9.25, -6.49], ["Ir", 2.88, -9.38, -2.64], ["Ir", 2.95, -9.4, 0.15], ["Ir", 3.01, -9.43, 3.07], ["Ir", 3.02, -6.01, -9.13], ["Ir", 3.01, -6.11, -6.13], ["Ir", 3.04, -6.45, -3.07], ["Ir", 3.01, -6.43, 0.05], ["Ir", 3.0, -5.71, 2.7], ["Ir", 3.01, -3.04, -6.07], ["Ir", 3.04, -2.88, -3.07], ["Ir", 3.0, -2.72, -0.06], ["Ir", 3.02, 0.14, 0.02], ["Ir", 5.99, -15.3, -5.92], ["Ir", 6.03, -15.31, -2.96], ["Ir", 5.69, -12.22, -5.68], ["Ir", 6.42, -12.32, -2.88], ["Ir", 6.17, -12.39, 0.11], ["Ir", 6.04, -12.2, 3.1], ["Ir", 6.03, -9.01, -9.24], ["Ir", 5.9, -9.07, -6.43], ["Ir", 6.16, -9.41, -2.6], ["Ir", 6.09, -9.23, 0.18], ["Ir", 6.03, -9.21, 3.12], ["Ir", 6.01, -9.19, 6.07], ["Ir", 6.04, -6.02, -9.13], ["Ir", 6.0, -6.05, -6.2], ["Ir", 6.0, -6.64, -3.47], ["Ir", 5.99, -6.12, 0.15], ["Ir", 6.03, -6.03, 3.09], ["Ir", 6.01, -3.08, -6.01], ["Ir", 5.99, -2.78, -3.07], ["Ir", 6.0, -2.93, -0.02], ["Ir", 6.07, -2.98, 3.01], ["Ir", 6.04, 0.07, -0.01], ["Ir", 9.1, -15.38, -3.05], ["Ir", 9.29, -12.21, -6.09], ["Ir", 9.22, -12.34, -2.95], ["Ir", 9.19, -12.76, 0.05], ["Ir", 9.08, -12.42, 3.09], ["Ir", 9.18, -9.18, -6.14], ["Ir", 9.11, -9.2, -2.94], ["Ir", 9.05, -8.77, 0.01], ["Ir", 9.05, -9.08, 2.99], ["Ir", 9.02, -9.23, 5.91], ["Ir", 9.07, -6.08, -9.11], ["Ir", 9.04, -6.15, -6.1], ["Ir", 9.0, -6.21, -3.08], ["Ir", 8.99, -5.97, 0.01], ["Ir", 9.02, -6.05, 3.01], ["Ir", 9.07, -3.25, -6.0], ["Ir", 8.97, -3.15, -2.98], ["Ir", 9.0, -3.02, 0.02], ["Ir", 9.05, -3.0, 3.02], ["Ir", 9.04, 0.0, -0.04], ["Ir", 12.04, -15.4, -3.44], ["Ir", 12.1, -12.25, -6.1], ["Ir", 12.09, -12.27, -3.08], ["Ir", 12.01, -12.46, 0.15], ["Ir", 12.07, -0.4, -2.9], ["Ir", 12.1, -9.18, -6.08], ["Ir", 12.04, -9.19, -3.03], ["Ir", 11.92, -9.08, -0.01], ["Ir", 11.98, -8.81, 3.06], ["Ir", 11.99, -9.2, 5.99], ["Ir", 12.06, -6.07, -9.11], ["Ir", 12.05, -6.09, -6.05], ["Ir", 12.05, -6.19, -3.02], ["Ir", 12.01, -6.09, -0.01], ["Ir", 12.0, -6.01, 3.02], ["Ir", 12.02, -6.21, 6.07], ["Ir", 12.04, -3.18, -5.65], ["Ir", 12.07, -3.22, -2.85], ["Ir", 12.07, -3.08, 0.06], ["Ir", 12.0, -3.05, 3.04], ["Ir", 12.05, 0.0, -0.05], ["Ir", 11.98, 0.11, 3.01], ["Ir", 14.99, -15.28, -3.1], ["Ir", 15.01, -12.27, -3.03], ["Ir", 14.97, -12.26, 0.04], ["Ir", 14.97, -12.23, 3.1], ["Ir", 14.97, -9.54, -6.08], ["Ir", 14.96, -9.22, -3.07], ["Ir", 14.85, -9.26, 0.03], ["Ir", 14.9, -9.18, 3.08], ["Ir", 14.97, -9.07, 6.09], ["Ir", 14.93, -5.67, -6.15], ["Ir", 15.03, -6.19, -3.09], ["Ir", 15.01, -6.29, 0.02], ["Ir", 14.95, -6.18, 3.07], ["Ir", 15.01, -6.13, 6.1], ["Ir", 15.04, -2.91, -6.04], ["Ir", 15.09, -3.17, -2.97], ["Ir", 15.07, -3.5, 0.03], ["Ir", 15.01, -3.07, 2.97], ["Ir", 14.99, 0.43, -0.01], ["Ir", 15.01, 0.13, 2.89]]}, "run_times": ["relaxations with the learned potential PET-MAD, and not DFT, 5 runs (55 to 225 atoms): 29 to 230 s each on 4 vCPUs (AMD EPYC).", "PBEsol relaxation, in VASP, 8 runs (212 to 225 atoms): 1,059 to 10,488 s each on 32 vCPUs (AMD EPYC, Intel Xeon).", "r²SCAN single point with optical matrix elements, in VASP, 6 runs (212 to 225 atoms): 1,613 to 3,130 s each on 32 vCPUs (AMD EPYC, Intel Xeon).", "PBEsol single point with optical matrix elements, in VASP, 6 runs (212 to 225 atoms): 1,468 to 3,629 s each on 32 vCPUs (AMD EPYC, Intel Xeon).", "LDA single point with optical matrix elements, in VASP, 6 runs (212 to 225 atoms): 1,101 to 2,443 s each on 32 vCPUs (AMD EPYC, Intel Xeon)."]}